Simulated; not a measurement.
{"formula": "Sb2O3", "space_group": "Pccn", "property": "point defect", "of": {"defect": "interstitial Sb"}, "method": {"name": "r²SCAN supercell at one k-point, searched from several starting structures in PBEsol, corrected for its size, and set against HSE06's band edges", "program": "VASP 6.6.1, with our DFT code for the band edges and the permittivity, and pydefect 0.10.1 for the correction"}, "notes": ["Charges from +3 to −3 were calculated, in a supercell of 80 atoms whose images lie 10.9 Å apart. There, at one mean-value k-point, away from Γ, VASP relaxed 27 defect structures with PBEsol, and then, with r²SCAN, the best at each charge that the defect held. A relaxation stops, often at its first step in the second functional, once it is predicted to gain under 4 meV more in the first or 8 meV in the second, and that gain is counted. One that runs out of steps may have up to 50 meV left. The size correction (after Kumagai and Oba) uses a static permittivity taken as 13 to over 200 by axis. In our DFT code's perturbation theory with r²SCAN a polar vibration is too near zero in frequency to fix the permittivity, and that vibration is taken as real and very soft.", "The remaining notes are on the crystal's structure and ground state.", "The gap in r²SCAN is typically 20 to 30% too narrow, by our tests."], "caution": "Some of these results are doubtful; see the notes after them.", "structure": {"cell": {"a": 5.029, "b": 12.519, "c": 5.438}, "sites": [["Sb", "8e", 0.0465, 0.1274, 0.1786], ["O", "4c", 0.25, 0.25, 0.0247], ["O", "8e", 0.152, 0.0592, 0.8567]], "relaxed_in": "r²SCAN", "starting_structure": "a measured one from the Crystallography Open Database"}, "values": {"host_band_gap_eV": 3.19, "stable_charges": null, "transition_levels": [{"charges": "+3/+1", "above_valence_band_eV": 1.95, "below_conduction_band_eV": 1.25}, {"charges": "+1/-3", "above_valence_band_eV": 2.09, "below_conduction_band_eV": 1.1}], "formation_energy_with_fermi_level_at_valence_band_top_eV": {"+3": -2.57, "+1": 1.32, "0": 3.97, "-1": 5.56, "-2": 7.84, "-3": 9.68}, "formation_energy_with_fermi_level_in_mid_gap_eV": 2.22, "growth_for_these_energies": {"favours_the_defect": "most", "chemical_potentials_from_elements_at_0_K_eV": {"Sb": 0.0}, "in_equilibrium_with": ["elemental Sb"]}, "opposite_growth": {"chemical_potentials_from_elements_at_0_K_eV": {"Sb": -0.55}, "in_equilibrium_with": ["solid SbO₂ from the Materials Project"], "adds_to_formation_energy_eV": 0.55}, "capture_of_a_carrier": {"charge_before": -3, "captures": "hole", "zero_phonon_line_eV": 1.84, "relaxation_energy_eV": 0.65, "mean_phonon_energy_meV": null, "huang_rhys_factor": null, "classical_barrier_to_nonradiative_capture_eV": null, "emission_peak_if_radiative_eV": 1.19, "emission_width_at_300_K_eV": 0.47}}, "ground_state": {"method": "r²SCAN", "program": "our DFT code", "energy_above_hull_meV_per_atom": 0, "magnetic_order": "none"}, "notes_on_the_results": {"notes": ["Aligned by the mean electrostatic potential, HSE06's valence-band top lies 0.38 eV below r²SCAN's, and its conduction-band bottom 0.20 eV above r²SCAN's, whose gap is 2.61 eV with the supercell's settings. These values leave out spin–orbit coupling, which hardly changes the ground state's gap. Unless it is said below, a deep level stays put while those edges move, so its depth changes by that edge's shift.", "The level (+3/+1) takes more than one electron at once (negative U), and there the charge +2 lies 0.26 eV higher with its electron self-trapped (and its self-interaction taken out). The level (+1/−3) takes more than one electron at once (negative U), and there the charge 0 lies 0.55 eV higher, −1 lies 0.06 eV higher and −2 lies 0.25 eV higher.", "At a charge of +3, it has 3 O at 1.94 to 2.00 Å, and one Sb atom has moved 1.7 Å away from it. At a charge of +1, it has 2 O at 2.00 Å, and one Sb atom has moved 1.4 Å away from it. At a charge of −3, it has 3 Sb at 2.77 to 3.17 Å and 1 O at 3.28 Å, and one O atom has moved 2.3 Å away from it.", "At a charge of −1 it or the atoms near it can rearrange, but the best such structure that was found misses being stable by 0.06 eV where it comes nearest: it has 1 O at 1.99 Å, and one O atom has moved 1.8 Å away from it.", "At a charge of −3 the defect can capture a hole from the valence-band top, which frees 1.84 eV. The atoms then rearrange, by 61.7 amu^½ Å in mass-weighted distance, and give 0.65 eV to phonons, so the emission peaks at 1.19 eV. Of that relaxation, 0.35 eV is the correction for the cell's size, mostly for the ions' polarisation beyond it. The motion and its forces are only those within the cell. An atom moves by 1.5 Å or more, so that distance is too long if a like site lies nearer. By the forces that set off that motion, the phonons' mean energy is 41 meV, and so the Huang–Rhys factor is 16. That makes the band 0.38 eV wide at half its height in the cold, and 0.47 eV at 300 K. The two states' parabolas cross 0.54 eV up, which is the classical barrier to capture without light. Any error in HSE06's gap passes into these energies. This capture is at the level (−2/−3), 1.84 eV above the valence-band top and 1.35 eV below the conduction-band bottom. That isn't among the levels above, since the state at a charge of −2 misses being stable by 0.25 eV where it comes nearest. In that state, with one unpaired electron and 51% of the atoms' spin on one Sb, it has 1 O at 1.98 Å, and one O atom has moved 2.0 Å off its site. One pair of parabolas doesn't describe so long a move, so the phonons' energy, the Huang–Rhys factor and the barrier can't be trusted. In our tests in GaN, this method's emission peaks were 0.15 to 0.9 eV too low.", "The search stops at a charge of +3, though the defect has more electrons to lose. So a level may be missing, and the formation energy too high where the Fermi level is low.", "A separate search, for the crystal's doping limits, found this defect lower, with a formation energy at the valence-band top of −4.04 eV at a charge of +5 and −2.94 eV at +4. So which charges are stable isn't settled, nor is any level or energy that this undercuts.", "These numbers aren't settled, and are only for information. The charges that came out stable are +3, +1 and −3.", "With the Fermi level at the valence-band top, the formation energy is −0.37 eV at a charge of +2. By these runs that charge is never stable.", "O₂ is taken as no richer than at 1000 K and 1 bar, and all else is at 0 K. With the Fermi level less than 0.86 eV above the valence-band top its energy is below zero, so it would form until it had pushed the Fermi level back.", "Each charge's spin was chosen at a k-point that splits degenerate levels, and in PBEsol unless another came close there, so a higher one may be the true one. Only its likeliest places were calculated, so a lower one may have been missed. At a charge of −3 it has pushed one O so far that it may have taken that atom's site, and left that atom as the interstitial. The two may then cost less apart. Only the nearest neighbours are listed, so longer bonds may be left out. HSE06 often makes so wide a gap too narrow, by a few tenths of an eV or, in the widest, by over 2 eV, so levels may lie further from one edge or both than is given, and one just inside the true gap may be missed. The edges' error also passes into the formation energies of charged states, and of those with a shallow or localised carrier.", "Another form of this crystal is 2 meV per atom lower, so this one may be unstable to a distortion that this supercell can't hold."], "on_the_method": {"known_error": "This sort of defect wasn't checked systematically, but donors' levels deeper than 0.1 eV were 0.4 eV from measured ones on average, and anion vacancies' 0.6 eV; formation energies were 0.5 eV off for Schottky and Frenkel pairs, nearly all in halides, and a like calculation of neutral oxygen vacancies was 0.8 eV off."}}, "run_times": {"this_property": ["Our DFT code, r²SCAN single point, 2 runs (20 atoms): 15 s (36 k-points) and 28 s (120 k-points) on 4 vCPUs (AMD EPYC).", "Our DFT code, HSE06 single point (20 atoms, 36 k-points): 77 s on 16 vCPUs (AMD EPYC).", "Our DFT code, r²SCAN single point with band energies (20 atoms, 64 k-points, bands at 4 k-points): 23 s on 4 vCPUs (AMD EPYC).", "Our DFT code, r²SCAN DFPT Γ-point phonons, permittivity and Born charges with their ground state (20 atoms, 48 k-points, further k-points of its own for the field's response): 67 s on 16 vCPUs (AMD EPYC).", "Our DFT code, r²SCAN DFPT Γ-point phonons with their ground state (20 atoms, 160 k-points): 1.9 min on 16 vCPUs (AMD EPYC).", "pydefect, finite-size charge corrections, 43 runs: 3 to 13 s each on 4 vCPUs (Intel Xeon), summing to 2.6 min.", "Its runs, timed or not, include those on the perfect crystal, and any on an element, but not those behind its hull of competing phases."]}}